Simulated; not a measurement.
{"reaction": "Cu(nacnac)(PH3) → Cu(nacnac) + PH3", "what": "Loss of PH3 from (N,N'-dimethyl-2,4-pentanediiminato)(phosphine)copper as a neutral molecule, in the gas", "ligands": {"nacnac": "N,N'-dimethyl-2,4-pentanediiminato", "PH3": "phosphine"}, "about": "Each species is calculated as one uncharged molecule in vacuum, in its lowest form found, whatever its form in a real solid, liquid or vapour. Molecules are chosen to fill series, and some have never been made.", "series": ["Loss of L from Cu(nacnac)L as a neutral molecule, in the gas", "Loss of PH3 from Cu(PH3)Z as a neutral molecule, in the gas"], "method": {"program": "The DFT code, in Gaussian basis sets, with all electrons and scalar relativity (X2C).", "structures": "Shapes, conformers and spins were searched with the learned potential OrbMol-v2. The lowest few of each spin were then relaxed in PBE0-D3(BJ), which also gave the harmonic vibrations. That used x2c-TZVPPall on C and H, and the energies' basis on other atoms.", "energies": "Single points on those structures, each with a search for lower electronic states, in x2c-TZVPPall (quadruple zeta from K on) with added diffuse functions, and with no counterpoise correction. Open shells are unrestricted, and so is a singlet where that lowers it. Each species has the spin that is lowest in ωB97M-V, which is the main method. ωB97M(2) is a double hybrid. Its second-order term can fail badly for a partly filled d shell, above all in the first row.", "CCSD(T)": "On restricted Hartree–Fock orbitals, in x2c-TZVPPall, plus MP2's change on going to x2c-QZVPPall with added diffuse functions. Hf to Hg instead have cc-pwCVTZ-PP and cc-pwCVQZ-PP, with core potentials. The valence is correlated, with any shells just under it, and the rest is frozen. It isn't extrapolated to a complete basis.", "thermal_terms": "An ideal gas at 1 bar, of rigid rotors with PBE0-D3(BJ)'s unscaled harmonic vibrations. The entropy of modes under about 100 cm⁻¹ is damped by Grimme's formula. Only one conformer counts, so entropies and free energies of floppy molecules are rough. All the methods share these terms, and the spin–orbit shift.", "charges_and_bond_orders": "Intrinsic charges and spin populations come from the DFT code's own form of intrinsic atomic orbitals, and bond orders are Wiberg–Mayer indices in similar orbitals.", "spin_orbit_coupling": "Only degenerate radicals' first-order lowering is counted, from their PBE0 orbitals, or for a free atom from the DFT code's built-in PBE atom."}, "check_against_measurements": "On 25 measured binding enthalpies of neutral ligands (mostly CO on transition metals, and amines and ethers on group 13), ωB97M-V is off by a mean of 13 kJ/mol (12%), and misses the marks that were set beforehand. Its changes between like molecules are 52% off, and 23 of the 27 clear ones have the right sign. The other methods' mean errors are PBE0-D3(BJ) 14% (a miss), r²SCAN-D4 17% (a miss), ωB97M(2) 27% (a miss), CCSD(T) 9.9% on 18. CCSD(T)'s leaves out 2 cases with a free Cu atom or opposed spins, withheld by a rule made after this check showed that such values can be far off.", "check_of_the_search": "Of 139 random reactions that were searched again, with 2.5 times the effort and other random starts, 0 of 263 species and 2 of 32 saddles came out over 4 kJ/mol lower. The largest fall in a barrier was 41 kJ/mol (13%). The reaction enthalpies moved by a mean of 0.1 kJ/mol (0.04%). That leaves out 1 whose repeat hadn't ended.", "products_less_reactants": {"enthalpy_at_298_K_kJ_per_mol": {"ωB97M-V": 101.0, "PBE0-D3(BJ)": 111.5, "r²SCAN-D4": 129.1, "ωB97M(2)": 119.1, "CCSD(T)": 99.8}, "agreement": "The 5 values agree on its sign. They span 29 kJ/mol, or 29% of ωB97M-V's.", "its_parts_kJ_per_mol": {"ωB97M-V electronic energy": 108.1, "spin–orbit shift": 0.0, "PBE0-D3(BJ) zero-point energy": -7.7, "heating to 298 K": 0.6}, "PBE0-D3(BJ)_entropy_at_298_K_J_per_mol_K": 140, "ωB97M-V_Gibbs_energy_at_1_bar_kJ_per_mol": {"298 K": 59, "500 K": 29, "700 K": -1}, "D3(BJ)_dispersion's_part_of_PBE0's_value_kJ_per_mol": 12.1}, "the_broken_bond_in_PBE0-D3(BJ)": {"ligand": "PH3", "distances_Å": {"Cu–P": 2.121}, "bond_order": 0.48, "relaxed_force_constant_N_per_m": 157, "ligand's_intrinsic_charge_e": 0.04, "ligand's_Bader_charge_e": 0.09, "electronic_energy_to_part_the_unrelaxed_fragments_kJ_per_mol": 146, "their_relaxation_afterwards_kJ_per_mol": {"the rest": -28, "the ligand": -1}}, "ceilings_on_the_rate": {"method": "A rough ceiling, as no path was searched: the equilibrium constant, times the rate at which the two products would rejoin if every collision of hard spheres 5 Å across did so, and at most kT/h. A barrier to rejoining, a change of spin or the need to line up makes the real rate lower, perhaps by powers of ten. It's the forward rate alone, in the high-pressure limit, so a small molecule at a reactor's pressure can be far slower, and a surface far faster. The rates aren't checked against measurements, and an error of 10 kJ/mol changes one 8-fold at 300 °C. The methods share their entropies, whose error can be tenfold too, and isn't in the spread.", "200 °C": {"log10_of_the_rate_per_s": {"ωB97M-V": 6.2, "PBE0-D3(BJ)": 5.0, "r²SCAN-D4": 3.1, "ωB97M(2)": 4.2, "CCSD(T)": 6.3}, "spread_across_methods_in_powers_of_ten": 3.2, "in_ωB97M-V": {"set_by": "the products' parting", "ΔH_kJ_per_mol": 99, "log10_of_the_prefactor_of_exp(−ΔH/RT)_per_s": 17.1}}, "300 °C": {"log10_of_the_rate_per_s": {"ωB97M-V": 8.2, "PBE0-D3(BJ)": 7.2, "r²SCAN-D4": 5.6, "ωB97M(2)": 6.5, "CCSD(T)": 8.3}, "spread_across_methods_in_powers_of_ten": 2.7, "in_ωB97M-V": {"set_by": "the products' parting", "ΔH_kJ_per_mol": 97, "log10_of_the_prefactor_of_exp(−ΔH/RT)_per_s": 17.0}}, "400 °C": {"log10_of_the_rate_per_s": {"ωB97M-V": 9.5, "PBE0-D3(BJ)": 8.7, "r²SCAN-D4": 7.4, "ωB97M(2)": 8.1, "CCSD(T)": 9.6}, "spread_across_methods_in_powers_of_ten": 2.3, "in_ωB97M-V": {"set_by": "the products' parting", "ΔH_kJ_per_mol": 96, "log10_of_the_prefactor_of_exp(−ΔH/RT)_per_s": 17.0}}}, "species": [{"species": "Cu(nacnac)(PH3)", "name": "(N,N'-dimethyl-2,4-pentanediiminato)(phosphine)copper", "formula": "C7H16CuN2P", "spin": "singlet", "starts_relaxed": {"by the learned potential": 40, "by DFT, until clearly higher": 1}, "in_PBE0-D3(BJ)": {"bonds_to_the_centre": [{"ligand": "nacnac", "count": 1, "binds": "by 2 of its 2 possible donor atoms", "distances_Å": {"Cu–N": [1.922, 1.924]}, "sum_of_those_bonds'_orders": 0.57, "ligand's_intrinsic_charge_e": -0.7}, {"ligand": "PH3", "count": 1, "distances_Å": {"Cu–P": 2.121}, "bond_order": 0.48, "relaxed_force_constant_N_per_m": 157, "ligand's_intrinsic_charge_e": 0.04}], "angles_degrees": {"N–Cu–N": [102], "N–Cu–P": [129]}, "centre's_charge_e": {"intrinsic": 0.66, "Bader": 0.51}, "dipole_moment_D": 1.86, "highest_filled_level_eV": -4.96, "orbital_gap_eV": 4.53, "zero_point_energy_kJ_per_mol": 579.3, "entropy_at_298_K_J_per_mol_K": 509, "strongest_harmonic_infrared_bands_[cm⁻¹,km/mol]": [[1424, 203], [1538, 378], [1581, 260], [1614, 253], [2996, 206]], "atoms_Å": "Cu 0.000 0.000 0.000; C 4.167 0.395 0.640; C 2.710 0.035 0.760; N 1.858 0.468 -0.152; C 2.372 1.280 -1.234; C 2.362 -0.756 1.865; C 1.112 -1.253 2.265; C 1.098 -2.074 3.527; N -0.019 -1.045 1.615; C -1.233 -1.620 2.152; H 4.306 1.479 0.659; H 4.746 -0.039 1.452; H 4.583 0.041 -0.307; H 1.549 1.575 -1.882; H 2.858 2.197 -0.881; H 3.101 0.743 -1.853; H 3.185 -1.021 2.513; H 0.712 -3.078 3.337; H 0.449 -1.623 4.281; H 2.098 -2.164 3.945; H -2.072 -1.345 1.515; H -1.458 -1.263 3.164; H -1.198 -2.716 2.195; P -1.618 0.490 -1.280; H -1.716 -0.147 -2.539; H -2.975 0.292 -0.919; H -1.802 1.806 -1.768"}}, {"species": "Cu(nacnac)", "name": "(N,N'-dimethyl-2,4-pentanediiminato)copper", "formula": "C7H13CuN2", "spin": "singlet", "spins_tried": ["singlet", "triplet"], "starts_relaxed": {"by the learned potential": 30, "by DFT, until clearly higher": 2}, "in_PBE0-D3(BJ)": {"bonds_to_the_centre": [{"ligand": "nacnac", "count": 1, "binds": "by 2 of its 2 possible donor atoms", "distances_Å": {"Cu–N": [1.844, 1.844]}, "sum_of_those_bonds'_orders": 0.78, "ligand's_intrinsic_charge_e": -0.63}], "angles_degrees": {"N–Cu–N": [121]}, "centre's_charge_e": {"intrinsic": 0.63, "Bader": 0.57}, "dipole_moment_D": 0.06, "highest_filled_level_eV": -5.25, "orbital_gap_eV": 4.65, "zero_point_energy_kJ_per_mol": 508.7, "entropy_at_298_K_J_per_mol_K": 439, "strongest_harmonic_infrared_bands_[cm⁻¹,km/mol]": [[1423, 343], [1466, 114], [1525, 462], [1578, 174], [3004, 186]], "atoms_Å": "Cu 0.000 0.000 0.000; C 2.322 -3.266 -0.296; C 1.649 -1.921 -0.370; N 0.532 -1.735 0.327; C 0.001 -2.812 1.128; C 2.284 -0.961 -1.193; C 2.008 0.382 -1.539; C 2.992 1.030 -2.477; N 0.975 1.101 -1.113; C 0.823 2.468 -1.553; H 3.222 -3.290 -0.906; H 2.598 -3.509 0.734; H 1.652 -4.058 -0.639; H -0.253 -3.693 0.528; H -0.909 -2.476 1.620; H 0.700 -3.136 1.908; H 3.182 -1.339 -1.662; H 3.786 0.341 -2.751; H 2.496 1.366 -3.391; H 3.444 1.914 -2.019; H 0.716 2.547 -2.641; H -0.072 2.892 -1.103; H 1.672 3.097 -1.261"}}, {"species": "PH3", "name": "phosphine", "formula": "H3P", "smiles": "P", "spin": "singlet"}], "run_times": ["search over shapes, conformers and spins, with the learned potential OrbMol-v2, 3 runs (4 to 27 atoms): 8 to 220 s each on 4 vCPUs (AMD EPYC, Intel Xeon).", "PBE0-D3(BJ) relaxations and vibrations, in the DFT code (27 atoms): 213 s on 16 vCPUs (AMD EPYC).", "single points in four functionals, with PBE0's charges and bond orders, in the DFT code (27 atoms): 146 s on 16 vCPUs (AMD EPYC).", "PBE0-D3(BJ) relaxations and vibrations, in the DFT code (23 atoms): 264 s on 8 vCPUs (AMD EPYC).", "single points in four functionals, with PBE0's charges and bond orders, in the DFT code (23 atoms): 168 s on 8 vCPUs (AMD EPYC).", "PBE0-D3(BJ) relaxations and vibrations, in the DFT code (4 atoms): 8 s on 4 vCPUs (AMD EPYC).", "single points in four functionals, with PBE0's charges and bond orders, in the DFT code (4 atoms): 8 s on 4 vCPUs (AMD EPYC).", "CCSD(T) in a triple-zeta basis, and MP2 in a quadruple-zeta one, in the DFT code, 2 runs (23 to 27 atoms): 33 to 44 s each on one H200.", "CCSD(T) in a triple-zeta basis, and MP2 in a quadruple-zeta one, in the DFT code (4 atoms): 4 s on 4 vCPUs (AMD EPYC).", "PBE0-D3(BJ) single points of the two unrelaxed fragments, in the DFT code (23 atoms): 43 s on 8 vCPUs (AMD EPYC)."]}